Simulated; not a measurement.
{"formula": "LiCm2HO3", "space_group": "Immm", "property": "band gap", "method": {"name": "HSE06, without phonons or spin–orbit coupling, but for the values that name the coupling", "program": "dft", "known_error": "We have no test on such magnets, and in our tests on four magnetic dioxides of actinides HSE06 missed the measured gap by 0.3 eV on average."}, "notes": ["HSE06's band edges were sought on its k-mesh, at points where the ground state's bands lie at or near their edges, and where its own levels pointed to a narrower gap. So a place that symmetry doesn't fix is usually taken from those bands, and is only rough.", "That is with the moments along c, and is only an estimate, since a magnet's band edges may be other states in the two methods.", "Coordinates of k are in the reciprocal axes of the conventional cell.", "The remaining notes are on the crystal's structure and ground state.", "Nearly all the compounds of Cm from which the hull is built are copies of like elements' compounds, so a missing competing phase is likelier than usual.", "r²SCAN can choose the wrong magnetic order, or give one to a crystal that really has none."], "structure": {"cell": {"a": 3.463, "b": 3.664, "c": 12.486}, "sites": [["Li", "2a", 0, 0, 0], ["Cm", "4i", 0, 0, 0.3641], ["O", "2d", 0.5, 0, 0.5], ["O", "4i", 0, 0, 0.1764], ["H", "2b", 0, 0.5, 0.5]], "relaxed_in": "r²SCAN", "starting_structure": "a calculated one, made by putting other elements into a structure from the Materials Project or the Crystallography Open Database, with its cell estimated from like compounds, by learned potentials and a fit to DFT's volumes"}, "values": {"band_gap_eV": 3.17, "gap_type": "indirect", "valence_top_at": "zone-boundary point k = (0, 0.5, 0.5)", "conduction_bottom_at": "near k = (0, 0, 0.5)", "least_direct_gap_eV": 4.07, "least_direct_gap_at": "near k = (0, 0, 0.5)", "band_gap_with_spin_orbit_eV": 3.0}, "ground_state": {"method": "r²SCAN", "program": "dft", "energy_above_hull_meV_per_atom": 9, "band_gap_eV": 2.43, "band_gap_with_spin_orbit_eV": 2.25, "magnetic_order": "antiferromagnetic"}, "notes_on_the_results": {"notes": ["The gap with spin–orbit coupling is HSE06's, less the 0.17 eV that the coupling takes from the gap in r²SCAN on this structure."]}, "run_times": {"this_property": ["HSE06 single point with band energies (7 atoms, 128 k-points, bands at 3 k-points, spin-polarised): 92 s on 16 vCPUs (Intel Xeon)."]}}